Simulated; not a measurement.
{"formula": "Mg6MnSe8", "space_group": "Fm-3m", "property": "effective masses", "method": {"name": "r²SCAN without spin–orbit coupling or phonons, as the bare bands' conductivity masses, averaged over each edge's carriers at 300 K", "program": "The DFT code and BoltzTraP2 26.3.1", "known_error": "We have no test on magnets, whose masses depend strongly on the functional."}, "notes": ["The distance to the next band is the least at one k-point, among the states within 0.1 eV of the edge.", "The masses are averaged over magnetic domains.", "Spin–orbit coupling splits a degenerate valence top, and in our tests on nine cubic crystals made the holes' density-of-states mass 1.8 times lighter.", "The moments are held in their order, which a real crystal may have lost at 300 K. Another order, even of nearly the same energy, can halve or double a heavy mass.", "The remaining notes are on the crystal's structure and ground state.", "r²SCAN can choose the wrong magnetic order, or give one to a crystal that really has none."], "caution": "Some of these results are doubtful; see the notes after them.", "structure": {"cell": {"a": 10.858}, "sites": [["Mg", "24d", 0, 0.25, 0.25], ["Mn", "4a", 0, 0, 0], ["Se", "8c", 0.25, 0.25, 0.25], ["Se", "24e", 0.2344, 0, 0]], "relaxed_in": "r²SCAN", "starting_structure": "a calculated one from the Alexandria database"}, "values": {"electron_mass_mₑ": 0.66, "electron_density_of_states_mass_mₑ": 0.65, "effective_density_of_conduction_states_at_300_K_per_cm3": 1.3e+19, "distance_to_the_next_conduction_band_of_its_spin_eV": 0.44, "hole_mass_mₑ": 1.2, "hole_density_of_states_mass_mₑ": 4.1, "effective_density_of_valence_states_at_300_K_per_cm3": 2.1e+20, "distance_to_the_next_valence_band_of_its_spin_eV": 0.0}, "ground_state": {"method": "r²SCAN", "program": "dft", "energy_above_hull_meV_per_atom": 29, "magnetic_order": "antiferromagnetic"}, "notes_on_the_results": {"notes": ["Three bands of one spin meet at the valence top.", "The real crystal may be a metal, without these band edges.", "The magnetic cell is twice as large as the crystal's primitive cell. That folds the bands, so the next band can be the same one, brought from another wavevector.", "The remaining notes are on the crystal's structure and ground state.", "Without a U, the gap in r²SCAN of a compound with moments on an open d shell can be several times too narrow."]}, "run_times": {"this_property": ["r²SCAN single point with band energies, 7 runs (30 atoms, 64 k-points, spin-polarised): from 19 s (bands at 1 k-point) to 3.2 min (bands at 320 k-points) on 16 vCPUs (AMD EPYC), summing to 13 min.", "BoltzTraP2, band interpolation and Boltzmann transport (30 atoms, 12 bands, 589 irreducible k-points): 14 s on 4 vCPUs (AMD EPYC).", "Together these used 3.4 vCPU-hours."]}}